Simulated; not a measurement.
{"formula": "GdFeO3", "space_group": "Pnma", "property": "the electronic and static permittivities, Born charges and optical vibrations at Γ", "method": {"name": "the dielectric response, starting from the crystal as relaxed in revPBE", "program": "our DFT code", "run_in": "revPBE", "as_run": ["Our DFT code calculated the response to a field and the vibrations at Γ by perturbation theory in revPBE, for the relaxed crystal, in its magnetic order and averaged over that order's domains."], "by_quantity": ["birefringence: revPBE, of the electrons alone, at long wavelengths; in size", "refractive index: revPBE, of the electrons alone, at long wavelengths"], "in_general": "Perturbation theory gives the electronic permittivity and, except in most magnets, the Born charges. Where it can't take the ground state's functional, another stands in. Harmonic vibrations give the ions' part. Against measurements, r²SCAN's electronic permittivity was typically 5% off (HSE06's 2%), at worst 31% high or 66% low, and the top frequency 3%. Across 120 crystals, r²SCAN's static permittivity was typically 4% off below 20, and 21% above. Our DFT code gives the electrons' response and force constants. A repeat uses VASP. Our own scripts take slopes where runs give only forces or Berry phases, impose symmetry and sum rules, find the modes, and apply Gonze and Lee's formulas.", "caveats": ["In our tests r²SCAN's ε∞ was 7% above measurement in GaAs, but 29% in Cu₂O, whose band edge has d states."]}, "notes": ["Our DFT code calculated the response to a field and the vibrations at Γ by perturbation theory in revPBE, for the relaxed crystal, in its magnetic order and averaged over that order's domains."], "caution": "Some of these results are doubtful; see the notes after them.", "structure": {"cell": {"a": 5.709, "b": 7.765, "c": 5.391}, "sites": [["Gd", "4c", 0.0676, 0.25, 0.4816], ["Fe", "4a", 0, 0, 0], ["O", "4c", 0.4634, 0.25, 0.6072], ["O", "8d", 0.1963, 0.5555, 0.697]], "relaxed_in": "revPBE", "starting_structure": "a measured one from the Crystallography Open Database"}, "values": {"electronic_permittivity": 10.32, "static_permittivity": 61.8, "refractive_index": 3.213, "birefringence": 0.137, "lowest_optical_vibration_at_Γ_in_cm⁻¹": 67, "highest_vibration_at_Γ_without_the_longitudinal_shift_in_cm⁻¹": 534, "highest_vibration_at_Γ_with_the_longitudinal_shift_in_cm⁻¹": 534}, "notes_on_the_results": {"notes": ["Electronic permittivity ε∞, with the ions held: 10.78 along a, 10.29 along b and 9.90 along c, with a mean of 10.32. Well below the gap and above the vibrations, the mean gives a refractive index of 3.213, and the birefringence is 0.137. In revPBE, whose gaps are usually too narrow, the least direct gap is only 0.74 eV, so the index and the figures that follow from it may be too large. In our tests r²SCAN's ε∞ was 7% above measurement in GaAs, but 29% in Cu₂O, whose band edge has d states.", "Born charges in e, as means over directions: Gd +4.06, Fe +4.90, O1 −3.00 (principal values −3.83, −3.04 and −2.14), O2 −2.98 (principal values −3.95, −2.61 and −2.38).", "Static permittivity, with the ions free and the cell held: 63.0 along a, 61.8 along b and 60.7 along c, with a mean of 61.8. Of the 51.5 that the ions add to the mean, 10.4 comes from the vibration at 171 cm⁻¹ (kinetic energy 55% Fe and 38% O), 9.90 from that at 185 cm⁻¹ (71% O, 18% Gd and 11% Fe) and 7.06 from that at 134 cm⁻¹ (49% Fe and 47% O). The lowest vibration that adds 0.1 or more is at 83 cm⁻¹ (72% Gd and 25% Fe), and adds 1.58. The polar vibrations' mean frequency, weighted by what each adds and taken over inverse squares, is 163 cm⁻¹.", "Optical vibrations at Γ, without the longitudinal shift, run from 67 to 534 cm⁻¹, and number 57. The lowest one's kinetic energy is 82% Gd and 10% Fe, and the highest one's 100% O. With the field that a long polar wave brings, the polar vibrations reach 524 cm⁻¹ at most, so the highest frequency is still the 534 of one that isn't polar."], "on_the_method": {"caveats": ["In revPBE, whose gaps are usually too narrow, the least direct gap is only 0.74 eV, so the index and the figures that follow from it may be too large."]}}, "run_times": {"this_calculation": ["Our DFT code, revPBE DFPT Γ-point phonons, permittivity and Born charges with their ground state (20 atoms, 168 k-points, 960-point k-mesh for the field's response in a reduced basis, spin-polarised): 35 min on 32 vCPUs (Intel Xeon)."]}}